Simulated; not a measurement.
{"subject": "Segregation of N as an interstitial to the coincidence interface of Si-terminated NiSi2(111) with Si-terminated 3C-SiC(111)", "series": ["Guests as interstitials at the coincidence interface of Si-terminated NiSi2(111) with Si-terminated 3C-SiC(111), in which the guest changes", "N as an interstitial at the interfaces of NiSi2 (fluorite), in which the other material or the faces that meet changes"], "method": "Plane-wave PAW r²SCAN, at a cutoff of 510 eV, with no spin–orbit coupling, zero-point energy or entropy. The periodic cell has 212 sites and one guest for every 1.13 nm² of the interface, 11.4 Å from its images. Its size is fixed, and its second interface, whose atoms are held, is 12.8 Å away across the NiSi2. The learned potential PET-MAD proposed forms at the interface from 66 starts. r²SCAN relaxed 6 of those forms, mostly the likeliest to be lowest. The perfect crystal, in a cell of 96 sites, was searched likewise. Throughout, the perfect crystal included, the guest is an added atom. It may prefer another sort of site, which isn't compared here. A guest beside a vacancy wasn't tried, and a large one may lie lower there. Nor was it tried on the sites of the SiC or inside that, where it may lie lower. Relaxations ran to 0.015 eV/Å, looser than the program's default, on 4 k-points with a Gaussian smearing of 0.25 eV. Each energy is a single point on 24 k-points, at a smearing of 0.15 eV, with a search for lower electronic states, extrapolated to no smearing. In those the program solves a few k-points and interpolates to the rest, which isn't its default, and the search's trials take a coarser mesh. The other cells' meshes are about as dense. The other methods are such single points on r²SCAN's lowest structures, scaled to their own volume of NiSi2: PBEsol (480 eV, lengths × 1.0007) and RPBE (480 eV, lengths × 1.0174). Neighbours are an element's atoms up to 1.25 times as far as its nearest. A segregation energy is a form's energy less that of the guest's lowest form in the perfect crystal, so a negative one means that the interface binds it. Whether the guest would dissolve or precipitate isn't tested.", "known_errors": "In our tests on 6 cases at interfaces, twice the area moved the lowest segregation energy by 0.04 eV on average (8% of the mean size, and at most 0.11 eV), and the change in the work of separation by 0.07 eV on average (8% of the mean size, and at most 0.18 eV). Harder searches on other potentials found a form over 0.05 eV lower, in the bulk or at the interface, in none of 20 random cases, and on the faces in 4 of 20. None of those tests had a compound wire or SiO2. An added guest in a conducting compound has many forms. ", "lab_check": "Too few measurements could be compared to pass or fail our segregation energies at interfaces. Against the only one, a loosely measured enthalpy at Al's interface with Al₂O₃, r²SCAN bound the guest too weakly, by 57% of the measured size.", "clean_interface": {"method": "r²SCAN", "surface_cells_of_wire_and_partner": [9, 13], "angle_between_their_shortest_lattice_vectors_deg": 13.9, "wire_strain_percent": 0, "partner_principal_strains_percent": [2.9, 2.9], "wire_thickness_A": 12.8, "partner_thickness_A": 10.1, "wire_atoms_in_a_full_layer": 27, "wire_atoms_added_at_the_interface": 0, "wires_outer_layers": [{"atoms": 27, "spacing_from_the_partners_first_layer_A": 2.88}], "pairs_across_the_interface": {"Ni-C": {"shortest_A": 3.58}, "Ni-Si": {"shortest_A": 2.62, "within_2.82_A": {"pairs_per_nm2": 2.7, "mean_A": 2.62}}, "Si-C": {"shortest_A": 3.05}, "Si-Si": {"shortest_A": 2.33, "within_2.66_A": {"pairs_per_nm2": 8.8, "mean_A": 2.41}}}, "a_layer_of_the_wire": "It has 3 planes, over which its values are means. The outermost plane is 2.20 Å from the partner's first layer.", "work_of_separation_J_m2": 2.63, "work_of_adhesion_against_a_perfect_face_J_m2": 2.63, "work_of_parting_one_layer_within_the_wire_J_m2": 2.3, "found_by": "learned potentials' searches over translations and the number of the wire's formula units, with the lowest forms relaxed in r²SCAN. The orientation and termination were chosen, and the interface was kept sharp."}, "in_the_perfect_crystal": [{"form": "interstitial", "r²SCAN": {"nearest_site_of_the_clean_cell_A": 1.4, "guest_to_neighbours_A": {"Si": [1.67, 1.67], "Ni": [1.85]}, "guest_Voronoi_volume_A3": 11.2, "largest_move_of_the_host_A": 0.4, "guest_Bader_charge_e": -2.08}}, {"form": "interstitial", "r²SCAN": {"nearest_site_of_the_clean_cell_A": 1.32, "guest_to_neighbours_A": {"Si": [1.72, 1.78, 1.92], "Ni": [1.91]}, "guest_Voronoi_volume_A3": 9.9, "largest_move_of_the_host_A": 0.5, "guest_Bader_charge_e": -2.23, "above_the_lowest_eV": 0.18}}], "at_the_interface": [{"form": "interstitial, 0.4 Å from the plane", "such_places_per_nm2": 2.65, "r²SCAN": {"nearest_site_of_the_clean_cell_A": 1.41, "guest_to_neighbours_A": {"Si": [1.69, 1.71], "Ni": [1.9]}, "guest_Voronoi_volume_A3": 11.8, "largest_move_of_the_host_A": 0.5, "guest_Bader_charge_e": -2.06, "segregation_energy_eV": -1.96}}, {"form": "interstitial, 0.5 Å from the plane", "such_places_per_nm2": 2.65, "r²SCAN": {"nearest_site_of_the_clean_cell_A": 1.7, "guest_to_neighbours_A": {"Si": [1.77, 1.8, 1.84], "Ni": [2.03]}, "guest_Voronoi_volume_A3": 10.2, "largest_move_of_the_host_A": 0.79, "guest_Bader_charge_e": -2.23, "segregation_energy_eV": -1.77}}, {"form": "interstitial, 0.4 Å from the plane", "such_places_per_nm2": 2.65, "r²SCAN": {"nearest_site_of_the_clean_cell_A": 1.1, "guest_to_neighbours_A": {"Si": [1.67, 1.67], "Ni": [1.97]}, "guest_Voronoi_volume_A3": 12.2, "largest_move_of_the_host_A": 0.58, "guest_Bader_charge_e": -2.09, "segregation_energy_eV": -1.68}}, {"form": "interstitial, 0.4 Å from the plane", "such_places_per_nm2": 2.65, "r²SCAN": {"nearest_site_of_the_clean_cell_A": 1.34, "guest_to_neighbours_A": {"Si": [1.7, 1.79, 1.96], "Ni": [1.92]}, "guest_Voronoi_volume_A3": 10.6, "largest_move_of_the_host_A": 0.58, "guest_Bader_charge_e": -2.21, "segregation_energy_eV": -1.52}}, {"form": "interstitial, 0.4 Å from the plane", "such_places_per_nm2": 2.65, "r²SCAN": {"nearest_site_of_the_clean_cell_A": 1.51, "guest_to_neighbours_A": {"Si": [1.7, 1.78, 1.94], "Ni": [2.01]}, "guest_Voronoi_volume_A3": 10.6, "largest_move_of_the_host_A": 0.44, "guest_Bader_charge_e": -2.23, "segregation_energy_eV": -1.47}}, {"form": "interstitial, 0.5 Å from the plane", "such_places_per_nm2": 2.65, "r²SCAN": {"nearest_site_of_the_clean_cell_A": 1.2, "guest_to_neighbours_A": {"Si": [1.75, 1.78, 1.87], "Ni": [1.99]}, "guest_Voronoi_volume_A3": 10.4, "largest_move_of_the_host_A": 0.67, "guest_Bader_charge_e": -2.26, "segregation_energy_eV": -1.36}}], "lowest_form": {"segregation_energy_eV": {"r²SCAN": -1.96, "PBEsol": -1.72, "RPBE": -1.82}, "agreement": "The methods agree on the sign. In r²SCAN, PBEsol and RPBE the interface binds the guest. They span 0.24 eV, or 12% of the largest."}, "cohesion": {"method": "The cell is parted between its two materials by 13 Å of vacuum, with a dipole correction, and relaxed. The change in the work of separation is the guest's energy on the faces less that in its lowest form at the interface (Rice and Wang's measure), so a positive one strengthens it and a negative one embrittles it. This is ideal brittle parting, with no plasticity, and it matters only as far as the guest gathers there. r²SCAN relaxed 3 of the potential's forms on the faces. The two materials stay joined at the cell's second interface.", "lab_check": "This sort missed its lab check, of the sign of a guest's effect on adhesion. With the guest in the lowest form that counted on either face, r²SCAN (in some cases r²SCAN+rVV10) had the right sign in 12 of 13 cases where it lowers a measured adhesion, and in 6 of 11 where it raises one (3 of 11 before we found values on oxides' faces unsound, and stopped counting them). With the guest kept on the wire's face those were 9 of 13 and 9 of 11. Most of the measurements are loose, and a bare face can be far more reactive than a real one.", "doubts": ["Some of these results are doubtful; see the notes after them."], "with_the_guest_on_the_face_of_the_wire": {"form": "added, 0.9 Å beyond the outermost plane of the face of NiSi2", "r²SCAN": {"guest_to_neighbours_A": {"Si": [1.76, 1.76], "Ni": [2.07]}, "largest_move_of_the_host_A": 0.45, "guest_Bader_charge_e": -1.94, "change_in_work_function_eV": 0.23, "segregation_energy_eV": -1.01}, "change_in_work_of_separation_eV_per_guest": {"r²SCAN": 0.95, "PBEsol": 0.71, "RPBE": 0.8}, "at_this_coverage": {"r²SCAN": {"J_m2": 0.13, "percent_of_the_clean_work": 5.1}}, "agreement": "The methods agree on the sign. In r²SCAN, PBEsol and RPBE it raises the work of this parting, which isn't the easiest. They span 0.24 eV, or 25% of the largest."}, "with_the_guest_on_the_face_of_the_other_material": {"form": "added, 1.0 Å beyond the outermost plane of the face of SiC", "r²SCAN": {"guest_to_neighbours_A": {"Si": [1.86, 1.86, 1.86], "C": [2.55, 2.55, 2.56]}, "largest_move_of_the_host_A": 0.27, "guest_Bader_charge_e": -2.13, "change_in_work_function_eV": -0.07, "segregation_energy_eV": -2.53}, "change_in_work_of_separation_eV_per_guest": {"r²SCAN": -0.57, "PBEsol": -1.13, "RPBE": -0.76}, "at_this_coverage": {"r²SCAN": {"J_m2": -0.08, "percent_of_the_clean_work": -3.1}}, "agreement": "The methods agree on the sign. In r²SCAN, PBEsol and RPBE it lowers the work of separation of the interface. They span 0.56 eV, or 50% of the largest."}, "notes_on_the_results": {"doubts": ["In r²SCAN, PBEsol and RPBE, on the faces, the cell without the guest is magnetic, and the guest can change its moments.", "The clean NiSi2 parts more easily within itself, so this isn't where the joint would break, and its own atoms may also gain by staying on the other face."]}}, "structure": {"about": "The lowest form at the interface, relaxed in r²SCAN, in Å, from the guest outwards. The interface is normal to z.", "cell": [[11.424, 0.0, 0.0], [-5.712, 9.894, 0.0], [0.0, 0.0, 22.908]], "atoms": "N 0.00 0.00 0.00; Si -0.12 0.38 1.64; Si 1.41 -0.86 -0.46; Ni -0.95 0.56 -1.55; C 0.28 -1.37 2.28; Si 1.05 1.60 -2.11; Si -0.78 -1.66 -2.28; Si -1.13 2.68 -0.65; C 1.17 1.72 2.16; C -1.86 0.94 2.19; Si -2.91 -0.49 -0.79; Si 2.03 -1.76 1.65; Si -0.99 -2.68 1.62; Ni 2.97 0.45 -1.46; Ni 1.16 -2.81 -1.53; Si -3.15 -0.34 1.56; Si 2.95 1.29 1.56; Si -0.92 -3.50 -0.65; Si -2.19 2.73 1.56; Si 0.78 3.50 1.41; Si 2.84 2.59 -0.54; Si -0.84 0.54 -3.77; Si -2.84 1.62 -2.22; Ni 0.91 3.73 -1.10; C 3.38 -0.50 2.19; C -2.77 -2.14 2.16; Ni -2.74 -2.64 -1.63; Si 3.05 -1.73 -2.24; Si 0.29 -1.35 4.13; Si 1.19 1.72 4.06; Si -1.87 0.95 4.09; C -0.96 4.07 2.14; Si 2.98 0.51 -3.73; Si 1.10 -2.82 -3.79; C 2.47 -3.55 2.22; Ni 1.10 1.66 -4.46; C 1.61 -0.05 4.69; Ni -0.82 -1.65 -4.61; C -1.46 -0.83 4.70; C -0.56 -4.43 2.25; Ni -2.93 3.79 -1.49; Si 4.91 -0.68 -0.77; Si 1.01 -4.93 -0.67; Ni -4.79 0.54 -1.67; Si 3.21 -3.90 -0.72; C -0.56 2.24 4.67; Si 1.20 -4.87 1.66; Si 1.05 3.80 -3.55; Si 3.38 -0.54 4.09; Si -0.91 4.81 -2.13; Si 1.11 -0.57 -5.21; Si -2.77 -2.12 4.07; C -4.91 0.20 2.15; Si -2.71 -2.71 -3.84; Si -4.66 -1.63 -2.25; Si 5.13 -1.01 1.57; Si -4.88 2.56 -0.69; Ni -2.74 1.62 -4.57; C -3.97 3.25 2.20; C 2.11 4.73 2.11; C 0.72 -3.11 4.69; Ni 3.03 -1.66 -4.58; Si -0.98 4.03 4.04; Si -5.30 2.00 1.59; Si -0.84 2.73 -5.19; Ni 4.97 -2.84 -1.65; Si 2.49 -3.58 4.10; Si 4.18 -4.07 1.56; Si -2.73 -0.55 -5.36; Si -2.87 -4.91 -2.05; Si -0.57 -4.41 4.11; Si -2.84 3.85 -3.75; Si -4.66 0.54 -3.87; C 2.53 2.96 4.67; C -3.62 1.46 4.69; Si -4.94 0.20 4.07; C 3.81 -2.32 4.68; C -2.33 -3.89 4.68; Si 2.09 4.73 4.03; C 5.54 -2.82 2.14; Si -4.03 3.24 4.08; Si 2.99 2.80 -5.16; Si -0.87 -3.86 -5.30; Ni -0.81 4.89 -4.48; C 4.72 0.70 4.69; C -4.52 -1.59 4.67; Ni -4.62 -1.64 -4.60; Si 1.60 -0.06 6.59; Si -1.47 -0.84 6.59; Si 4.92 -2.77 -3.86; Si -0.56 2.24 6.58; C -2.72 4.53 4.64; Si 1.11 1.68 -6.75; Si -0.80 -1.62 -6.88; Ni -2.81 -4.94 -4.42; C -0.16 0.46 7.20; Si -6.68 1.75 -2.12; Si 3.00 -3.88 -5.30; Si 4.90 -0.53 -5.33; Si 0.71 -3.12 6.54; Si 5.57 -2.84 4.05; Si -2.76 1.65 -6.87; Si -4.66 2.73 -5.33; Ni 1.16 -0.54 -7.48; Si 2.52 2.96 6.57; Si -3.62 1.46 6.58; C 2.01 -1.85 7.17; Si 3.06 -1.67 -6.87; C -1.05 -2.62 7.18; C -7.08 2.46 2.19; Si 6.83 -3.77 -0.73; C 2.94 1.17 7.20; C -3.21 -0.33 7.19; Si 3.80 -2.33 6.58; Ni -6.82 3.97 -1.08; Si -2.34 -3.90 6.57; Ni -0.83 2.75 -7.48; C -2.31 2.77 7.16; C 0.77 3.50 7.20; Ni -6.57 1.68 -4.48; Si 4.71 0.69 6.58; Si -4.53 -1.59 6.58; Ni -2.75 -0.53 -7.70; Si 7.31 -3.39 1.56; Ni -4.68 4.92 -4.68; Si -0.75 0.55 -8.21; C -5.81 3.71 4.66; Si -2.74 4.53 6.52; Si -6.54 3.93 -3.55; Si -4.59 -1.63 -6.90; Ni 3.02 2.81 -7.46; Si -7.12 2.46 4.07; Ni -0.84 -3.77 -7.67; Si 1.09 -4.94 -6.96; C 1.19 -4.90 7.00; Si -7.52 4.19 1.50; Si 3.03 0.62 -8.20; Si -2.71 -4.89 -6.79; Si 1.16 -2.73 -8.33; C 5.13 -1.08 7.19; C 6.04 -4.62 4.66; Ni 3.10 -3.85 -7.65; Si 1.08 3.85 -8.20; Si -0.21 0.47 9.11; Ni 4.96 -0.56 -7.67; C -5.38 1.94 7.18; C 4.27 -4.09 7.17; Ni -4.66 2.70 -7.69; Si -2.67 -2.69 -8.60; Si 6.78 -3.84 -5.32; Si 1.94 -1.94 9.06; Si -5.82 3.70 6.53; Si -1.06 -2.68 9.08; Si -2.72 3.82 -8.34; Si -6.52 1.67 -6.81; Si 2.93 1.12 9.11; Si -3.22 -0.30 9.08; C 0.16 -1.34 9.66; Si 4.95 -4.94 -6.82; Si -4.61 0.57 -8.60; Si -2.36 2.85 9.06; Si 0.80 3.51 9.11; C 1.17 1.70 9.69; C -1.99 1.07 9.66; Si 1.30 -0.48 -9.83; Si 6.03 -4.63 6.56; Si 1.17 -4.90 8.82; Si -0.78 2.68 -9.83; C 3.30 -0.72 9.66; Si 4.95 -2.74 -8.58; C -2.84 -2.10 9.73; Si -2.66 -0.48 -10.03; Ni -0.63 0.51 -10.39; Si 5.10 -1.10 9.08; C 2.40 -3.71 9.55; C -0.96 4.10 9.66; C -0.47 -4.43 9.55; Si 3.00 2.90 -9.83; Si -5.34 1.95 9.08; Si -0.64 -3.63 -10.10; C 7.33 -3.37 7.19; Si 4.21 -4.07 9.08; C 4.31 2.35 9.66; Ni 3.11 0.73 -10.39; C -4.95 0.12 9.73; C -4.12 3.34 9.55; Ni 6.85 -3.78 -7.67; Ni 1.41 -2.66 -10.55; C 2.20 4.75 9.66; Ni 1.04 3.86 -10.39; Si 4.98 -0.53 -10.03; C -7.57 4.20 7.16; Si -6.53 3.90 -8.33; Si 3.17 -3.96 -10.10; Ni -2.72 3.67 -10.55; Si 1.17 1.70 -11.31; Si -4.73 2.80 -10.10; Si -0.34 -1.49 -11.42; C 5.60 -2.82 9.73; Ni -2.58 -2.57 -11.01; Si -2.44 1.49 -11.42; Si 3.16 -1.32 -11.42; Ni -4.68 0.58 -11.01; Si 7.35 -3.39 9.08; Si -4.54 -1.60 11.27; Si 1.17 -4.90 11.22; Si -0.83 4.61 -11.42; Ni 5.07 -2.81 -11.01; Si -7.49 4.19 9.06; Si 2.79 4.93 -11.42; Si 6.91 -3.78 -10.03; Ni -6.60 4.09 -10.55; Si -6.73 1.98 -11.42"}, "run_times": ["relaxations with the learned potential PET-MAD, which propose the guest's sites, 4 runs (96 to 212 atoms): 152 to 643 s each on 16 vCPUs (AMD EPYC, Intel Xeon).", "r²SCAN relaxation, 17 runs (96 to 213 atoms): 94 to 448 s each on 8 vCPUs (AMD EPYC, Intel Xeon).", "r²SCAN single point, with a search for lower electronic states, in the DFT code, 3 runs (96 to 97 atoms): 388 to 599 s each on 8 vCPUs (AMD EPYC).", "PBEsol stresses of the perfect crystal, for its lattice, in the DFT code (3 atoms): 6 s on 16 vCPUs (AMD EPYC).", "PBEsol single point, with a search for lower electronic states, in the DFT code, 2 runs (96 to 97 atoms): 231 to 238 s each on 8 vCPUs (AMD EPYC, Intel Xeon).", "RPBE stresses of the perfect crystal, for its lattice, in the DFT code (3 atoms): 6 s on 16 vCPUs (AMD EPYC).", "RPBE single point, with a search for lower electronic states, in the DFT code, 2 runs (96 to 97 atoms): 277 to 299 s each on 8 vCPUs (AMD EPYC).", "r²SCAN single point, with a search for lower electronic states, in the DFT code, 7 runs (212 to 213 atoms): 535 to 924 s each on 16 vCPUs (AMD EPYC).", "PBEsol single point, with a search for lower electronic states, in the DFT code, 2 runs (212 to 213 atoms): 20 to 28 s each on one H200.", "RPBE single point, with a search for lower electronic states, in the DFT code, 2 runs (212 to 213 atoms): 20 to 22 s each on one H200.", "r²SCAN relaxation, 5 runs (212 to 213 atoms): 21 to 22 s each on one H200.", "r²SCAN single point, with a search for lower electronic states, in the DFT code, 2 runs (212 atoms): 44 to 95 s each on one H200.", "r²SCAN relaxation, 4 runs (212 to 213 atoms): 437 to 1,088 s each on 16 vCPUs (AMD EPYC, Intel Xeon).", "r²SCAN single point, with a search for lower electronic states, in the DFT code, 4 runs (213 atoms): 839 to 1,269 s each on 32 vCPUs (Intel Xeon).", "PBEsol single point, with a search for lower electronic states, in the DFT code, 3 runs (212 to 213 atoms): 442 to 1,510 s each on 32 vCPUs (AMD EPYC, AMD EPYC 9755, Intel Xeon).", "RPBE single point, with a search for lower electronic states, in the DFT code, 3 runs (212 to 213 atoms): 525 to 2,416 s each on 32 vCPUs (AMD EPYC, AMD EPYC 9755, Intel Xeon)."]}